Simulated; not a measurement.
{"series": "Fluorite oxides with 2 N on anion sites and 1 anion vacancy, in a cell of 32 formula units, stress-free", "what_changes": "the host", "about": "These values are gathered from the members' own records, and the series may have further members that aren't given here. A pair of members is compared in the methods that have both. The methods disagree on it if two put it in opposite orders, each by more than any stated margin, and it's otherwise too close to tell if one is within that margin. Signs are counted likewise. A percentage is null where the mean size is within the margin. Agreement between methods doesn't show that they're right.", "quantities": [{"quantity": "the monoclinic (P2₁/c) phase's energy over the polar phase's, in meV per formula unit", "methods_and_checks": ["DFT, from structures that the learned potential PET-MAD proposed. Each semilocal functional has its own relaxations, and any other method is a single point on those of r²SCAN+rVV10. The nearest checks against measurements follow, for r²SCAN+rVV10. The tetragonal phase's energy over the monoclinic's at 0 K, against the heats of that change in hot HfO2 and ZrO2: 28% too high on 2 values (mark 30%); the change is 98% off. This missed our marks. Whether the dopants with which one lab found a high remanent polarisation (Y, La, Sr, Ba, Nd, Sm and Er) favour polar over monoclinic HfO2, at 6.25%, more than those with a low one (Al, Ga, In, Mg, Co and Ni): 42 of 42 pairs go the right way. This met our marks. The order within either group wasn't tested. Which way HfO2's phases move with more Y, Sr, Ba, Mg or Ce, against experiment: 5 of 6 go the right way. This met our marks. The wrong one is Mg's."], "members": [{"member": "Hf0.5Zr0.5O2", "r²SCAN+rVV10": -48.9, "r²SCAN": -65.4, "PBEsol": -64.0, "LDA": -52.7, "HSE06": -75.9}, {"member": "HfO2", "r²SCAN+rVV10": -53.0, "r²SCAN": -69.9, "PBEsol": -67.3, "LDA": -56.6, "HSE06": -78.5}, {"member": "ZrO2", "r²SCAN+rVV10": -40.9, "r²SCAN": -56.6, "PBEsol": -57.4, "LDA": -44.6, "HSE06": -70.0}], "agreement": {"margin": 2.0, "all methods": {"on_each_member's_sign": {"agree": 3, "disagree": 0}, "on_each_pair's_order": {"agree": 3, "disagree": 0}}, "r²SCAN against r²SCAN+rVV10": {"on_each_member's_sign": {"agree": 3, "disagree": 0}, "on_each_pair's_order": {"agree": 3, "disagree": 0}, "mean_difference": -16.4, "mean_absolute_difference_as_percent_of_the_mean_size": 34.4, "mean_absolute_difference_in_changes_between_members_as_percent_of_their_mean_size": 9.9}, "PBEsol against r²SCAN+rVV10": {"on_each_member's_sign": {"agree": 3, "disagree": 0}, "on_each_pair's_order": {"agree": 3, "disagree": 0}, "mean_difference": -15.3, "mean_absolute_difference_as_percent_of_the_mean_size": 32.1, "mean_absolute_difference_in_changes_between_members_as_percent_of_their_mean_size": 18.2}, "LDA against r²SCAN+rVV10": {"on_each_member's_sign": {"agree": 3, "disagree": 0}, "on_each_pair's_order": {"agree": 3, "disagree": 0}, "mean_difference": -3.7, "mean_absolute_difference_as_percent_of_the_mean_size": 7.8, "mean_absolute_difference_in_changes_between_members_as_percent_of_their_mean_size": 1.7}, "HSE06 against r²SCAN+rVV10": {"on_each_member's_sign": {"agree": 3, "disagree": 0}, "on_each_pair's_order": {"agree": 3, "disagree": 0}, "mean_difference": -27.2, "mean_absolute_difference_as_percent_of_the_mean_size": 57.1, "mean_absolute_difference_in_changes_between_members_as_percent_of_their_mean_size": 29.8}}}, {"quantity": "the tetragonal (P4₂/nmc) phase's energy over the polar phase's, in meV per formula unit", "methods_and_checks": ["DFT, from structures that the learned potential PET-MAD proposed. Each semilocal functional has its own relaxations, and any other method is a single point on those of r²SCAN+rVV10. The nearest checks against measurements follow, for r²SCAN+rVV10. The tetragonal phase's energy over the monoclinic's at 0 K, against the heats of that change in hot HfO2 and ZrO2: 28% too high on 2 values (mark 30%); the change is 98% off. This missed our marks. Whether the dopants with which one lab found a high remanent polarisation (Y, La, Sr, Ba, Nd, Sm and Er) favour polar over monoclinic HfO2, at 6.25%, more than those with a low one (Al, Ga, In, Mg, Co and Ni): 42 of 42 pairs go the right way. This met our marks. The order within either group wasn't tested. Which way HfO2's phases move with more Y, Sr, Ba, Mg or Ce, against experiment: 5 of 6 go the right way. This met our marks. The wrong one is Mg's."], "members": [{"member": "Hf0.5Zr0.5O2", "r²SCAN+rVV10": 29.1, "r²SCAN": 33.3, "PBEsol": 29.7, "LDA": 16.1, "HSE06": 33.1}, {"member": "HfO2", "note": "Its own record lists a doubt. The cell that is listed as tetragonal is so only on average. It has distorted with the cell's own period, and only 68% of the Hf and Zr that could have eight bonds keep them. An undistorted tetragonal phase would lie higher.", "r²SCAN+rVV10": 57.6, "r²SCAN": 59.5, "PBEsol": 54.4, "LDA": 48.4, "HSE06": 55.2}, {"member": "ZrO2", "r²SCAN+rVV10": 10.6, "r²SCAN": 16.7, "PBEsol": 12.4, "LDA": -6.0, "HSE06": 18.1}], "agreement": {"margin": 2.0, "all methods": {"on_each_member's_sign": {"agree": 2, "disagree": 1}, "on_each_pair's_order": {"agree": 3, "disagree": 0}}, "r²SCAN against r²SCAN+rVV10": {"on_each_member's_sign": {"agree": 3, "disagree": 0}, "on_each_pair's_order": {"agree": 3, "disagree": 0}, "mean_difference": 4.07, "mean_absolute_difference_as_percent_of_the_mean_size": 12.5, "mean_absolute_difference_in_changes_between_members_as_percent_of_their_mean_size": 8.9}, "PBEsol against r²SCAN+rVV10": {"on_each_member's_sign": {"agree": 3, "disagree": 0}, "on_each_pair's_order": {"agree": 3, "disagree": 0}, "mean_difference": -0.267, "mean_absolute_difference_as_percent_of_the_mean_size": 5.8, "mean_absolute_difference_in_changes_between_members_as_percent_of_their_mean_size": 10.6}, "LDA against r²SCAN+rVV10": {"on_each_member's_sign": {"agree": 2, "disagree": 1}, "on_each_pair's_order": {"agree": 3, "disagree": 0}, "mean_difference": -12.9, "mean_absolute_difference_as_percent_of_the_mean_size": 39.9, "mean_absolute_difference_in_changes_between_members_as_percent_of_their_mean_size": 15.7}, "HSE06 against r²SCAN+rVV10": {"on_each_member's_sign": {"agree": 3, "disagree": 0}, "on_each_pair's_order": {"agree": 3, "disagree": 0}, "mean_difference": 3.03, "mean_absolute_difference_as_percent_of_the_mean_size": 14.3, "mean_absolute_difference_in_changes_between_members_as_percent_of_their_mean_size": 21.1}}}, {"quantity": "the polar phase's gap, in eV", "methods_and_checks": ["DFT, from structures that the learned potential PET-MAD proposed. Each semilocal functional has its own relaxations, and any other method is a single point on those of r²SCAN+rVV10. The gap counts a defect's level. The nearest checks against measurements follow. The HSE06 gap, against a film of Hf0.5Zr0.5O2: 6% too high on 1 value (mark 10%). This met our marks."], "members": [{"member": "Hf0.5Zr0.5O2", "r²SCAN+rVV10": 3.68, "r²SCAN": 3.73, "PBEsol": 3.31, "LDA": 3.28, "HSE06": 4.65}, {"member": "HfO2", "r²SCAN+rVV10": 3.81, "r²SCAN": 3.88, "PBEsol": 3.42, "LDA": 3.39, "HSE06": 4.8}, {"member": "ZrO2", "r²SCAN+rVV10": 3.68, "r²SCAN": 3.73, "PBEsol": 3.3, "LDA": 3.27, "HSE06": 4.64}], "agreement": {"margin": 0.03, "all methods": {"on_each_member's_sign": {"agree": 3, "disagree": 0}, "on_each_pair's_order": {"agree": 2, "disagree": 0, "too_close_to_tell": 1}}, "r²SCAN against r²SCAN+rVV10": {"on_each_member's_sign": {"agree": 3, "disagree": 0}, "on_each_pair's_order": {"agree": 2, "disagree": 0, "too_close_to_tell": 1}, "mean_difference": 0.0567, "mean_absolute_difference_as_percent_of_the_mean_size": 1.5, "mean_absolute_difference_in_changes_between_members_as_percent_of_their_mean_size": 15.4}, "PBEsol against r²SCAN+rVV10": {"on_each_member's_sign": {"agree": 3, "disagree": 0}, "on_each_pair's_order": {"agree": 2, "disagree": 0, "too_close_to_tell": 1}, "mean_difference": -0.38, "mean_absolute_difference_as_percent_of_the_mean_size": 10.2, "mean_absolute_difference_in_changes_between_members_as_percent_of_their_mean_size": 15.4}, "LDA against r²SCAN+rVV10": {"on_each_member's_sign": {"agree": 3, "disagree": 0}, "on_each_pair's_order": {"agree": 2, "disagree": 0, "too_close_to_tell": 1}, "mean_difference": -0.41, "mean_absolute_difference_as_percent_of_the_mean_size": 11.0, "mean_absolute_difference_in_changes_between_members_as_percent_of_their_mean_size": 15.4}, "HSE06 against r²SCAN+rVV10": {"on_each_member's_sign": {"agree": 3, "disagree": 0}, "on_each_pair's_order": {"agree": 2, "disagree": 0, "too_close_to_tell": 1}, "mean_difference": 0.973, "mean_absolute_difference_as_percent_of_the_mean_size": 26.1, "mean_absolute_difference_in_changes_between_members_as_percent_of_their_mean_size": 23.1}}}, {"quantity": "the barrier to uniform reversal by the tetragonal structure, in meV per formula unit", "methods_and_checks": ["DFT, from structures that the learned potential PET-MAD proposed. Each semilocal functional has its own relaxations, and any other method is a single point on those of r²SCAN+rVV10. A barrier is its top over the starting state, so it leaves out the larger climb from any lower structure on the way. Barriers have no measured values. The nearest checks against measurements follow, for r²SCAN+rVV10. The steepest slope of a uniform reversal's energy against its polarisation, on the route where it's least, against the coercive fields along c of (111) HfO2 films with Ce, Y or Zr: 7.7 times as large on 5 values (mark 50%). This missed our marks. Films switch by nuclei and moving walls."], "members": [{"member": "Hf0.5Zr0.5O2", "r²SCAN+rVV10": 49.5, "r²SCAN": 50.8, "PBEsol": 47.9, "LDA": 42.8, "HSE06": 49.3}, {"member": "HfO2", "r²SCAN+rVV10": 70.9, "r²SCAN": 71.8, "PBEsol": 66.8, "LDA": 63.9, "HSE06": 66.8}, {"member": "ZrO2", "r²SCAN+rVV10": 32.2, "r²SCAN": 32.3, "PBEsol": 32.0, "LDA": 28.2, "HSE06": 32.1}], "agreement": {"margin": 2.0, "all methods": {"on_each_member's_sign": {"agree": 3, "disagree": 0}, "on_each_pair's_order": {"agree": 3, "disagree": 0}}, "r²SCAN against r²SCAN+rVV10": {"on_each_member's_sign": {"agree": 3, "disagree": 0}, "on_each_pair's_order": {"agree": 3, "disagree": 0}, "mean_difference": 0.767, "mean_absolute_difference_as_percent_of_the_mean_size": 1.5, "mean_absolute_difference_in_changes_between_members_as_percent_of_their_mean_size": 3.1}, "PBEsol against r²SCAN+rVV10": {"on_each_member's_sign": {"agree": 3, "disagree": 0}, "on_each_pair's_order": {"agree": 3, "disagree": 0}, "mean_difference": -1.97, "mean_absolute_difference_as_percent_of_the_mean_size": 3.9, "mean_absolute_difference_in_changes_between_members_as_percent_of_their_mean_size": 10.1}, "LDA against r²SCAN+rVV10": {"on_each_member's_sign": {"agree": 3, "disagree": 0}, "on_each_pair's_order": {"agree": 3, "disagree": 0}, "mean_difference": -5.9, "mean_absolute_difference_as_percent_of_the_mean_size": 11.6, "mean_absolute_difference_in_changes_between_members_as_percent_of_their_mean_size": 7.8}, "HSE06 against r²SCAN+rVV10": {"on_each_member's_sign": {"agree": 3, "disagree": 0}, "on_each_pair's_order": {"agree": 3, "disagree": 0}, "mean_difference": -1.47, "mean_absolute_difference_as_percent_of_the_mean_size": 2.9, "mean_absolute_difference_in_changes_between_members_as_percent_of_their_mean_size": 10.3}}}, {"quantity": "the barrier to uniform reversal across the cation planes, in meV per formula unit", "methods_and_checks": ["DFT, from structures that the learned potential PET-MAD proposed. Each semilocal functional has its own relaxations, and any other method is a single point on those of r²SCAN+rVV10. A barrier is its top over the starting state, so it leaves out the larger climb from any lower structure on the way. Barriers have no measured values. The nearest checks against measurements follow, for r²SCAN+rVV10. The steepest slope of a uniform reversal's energy against its polarisation, on the route where it's least, against the coercive fields along c of (111) HfO2 films with Ce, Y or Zr: 7.7 times as large on 5 values (mark 50%). This missed our marks. Films switch by nuclei and moving walls."], "members": [{"member": "Hf0.5Zr0.5O2", "r²SCAN+rVV10": 163.8, "r²SCAN": 174.2, "PBEsol": 162.3, "LDA": 161.3, "HSE06": 192.0}, {"member": "HfO2", "r²SCAN+rVV10": 180.5, "r²SCAN": 191.1, "PBEsol": 177.2, "LDA": 176.5, "HSE06": 206.6}, {"member": "ZrO2", "r²SCAN+rVV10": 146.2, "r²SCAN": 156.1, "PBEsol": 147.6, "LDA": 148.0, "HSE06": 175.2}], "agreement": {"margin": 2.0, "all methods": {"on_each_member's_sign": {"agree": 3, "disagree": 0}, "on_each_pair's_order": {"agree": 3, "disagree": 0}}, "r²SCAN against r²SCAN+rVV10": {"on_each_member's_sign": {"agree": 3, "disagree": 0}, "on_each_pair's_order": {"agree": 3, "disagree": 0}, "mean_difference": 10.3, "mean_absolute_difference_as_percent_of_the_mean_size": 6.3, "mean_absolute_difference_in_changes_between_members_as_percent_of_their_mean_size": 2.0}, "PBEsol against r²SCAN+rVV10": {"on_each_member's_sign": {"agree": 3, "disagree": 0}, "on_each_pair's_order": {"agree": 3, "disagree": 0}, "mean_difference": -1.13, "mean_absolute_difference_as_percent_of_the_mean_size": 1.3, "mean_absolute_difference_in_changes_between_members_as_percent_of_their_mean_size": 13.7}, "LDA against r²SCAN+rVV10": {"on_each_member's_sign": {"agree": 3, "disagree": 0}, "on_each_pair's_order": {"agree": 3, "disagree": 0}, "mean_difference": -1.57, "mean_absolute_difference_as_percent_of_the_mean_size": 1.7, "mean_absolute_difference_in_changes_between_members_as_percent_of_their_mean_size": 16.9}, "HSE06 against r²SCAN+rVV10": {"on_each_member's_sign": {"agree": 3, "disagree": 0}, "on_each_pair's_order": {"agree": 3, "disagree": 0}, "mean_difference": 27.8, "mean_absolute_difference_as_percent_of_the_mean_size": 17.0, "mean_absolute_difference_in_changes_between_members_as_percent_of_their_mean_size": 8.5}}}, {"quantity": "the barrier on the lowest free path found, in meV per formula unit", "methods_and_checks": ["DFT, from structures that the learned potential PET-MAD proposed. Each semilocal functional has its own relaxations, and any other method is a single point on those of r²SCAN+rVV10. A barrier is its top over the starting state, so it leaves out the larger climb from any lower structure on the way. On a free path the rows of atoms needn't reverse in step, so its barrier depends on the cell's size. The main method is r²SCAN+rVV10. The other methods have only the saddle that is highest in the main one. Barriers have no measured values. The nearest checks against measurements follow, for r²SCAN+rVV10. The steepest slope of a uniform reversal's energy against its polarisation, on the route where it's least, against the coercive fields along c of (111) HfO2 films with Ce, Y or Zr: 7.7 times as large on 5 values (mark 50%). This missed our marks. Films switch by nuclei and moving walls."], "members": [{"member": "Hf0.5Zr0.5O2", "r²SCAN+rVV10": 45.5, "r²SCAN": 45.4, "PBEsol": 43.1, "LDA": 39.5, "HSE06": 44.2}, {"member": "HfO2", "r²SCAN+rVV10": 53.1, "r²SCAN": 56.6, "PBEsol": 51.7, "LDA": 51.9, "HSE06": 61.4}, {"member": "ZrO2", "note": "Its rows are in step at its top.", "r²SCAN+rVV10": 29.8, "r²SCAN": 30.8, "PBEsol": 29.9, "LDA": 23.7, "HSE06": 30.9}], "agreement": {"margin": 2.0, "all methods": {"on_each_member's_sign": {"agree": 3, "disagree": 0}, "on_each_pair's_order": {"agree": 3, "disagree": 0}}, "r²SCAN against r²SCAN+rVV10": {"on_each_member's_sign": {"agree": 3, "disagree": 0}, "on_each_pair's_order": {"agree": 3, "disagree": 0}, "mean_difference": 1.47, "mean_absolute_difference_as_percent_of_the_mean_size": 3.6, "mean_absolute_difference_in_changes_between_members_as_percent_of_their_mean_size": 15.5}, "PBEsol against r²SCAN+rVV10": {"on_each_member's_sign": {"agree": 3, "disagree": 0}, "on_each_pair's_order": {"agree": 3, "disagree": 0}, "mean_difference": -1.23, "mean_absolute_difference_as_percent_of_the_mean_size": 3.0, "mean_absolute_difference_in_changes_between_members_as_percent_of_their_mean_size": 10.7}, "LDA against r²SCAN+rVV10": {"on_each_member's_sign": {"agree": 3, "disagree": 0}, "on_each_pair's_order": {"agree": 3, "disagree": 0}, "mean_difference": -4.43, "mean_absolute_difference_as_percent_of_the_mean_size": 10.4, "mean_absolute_difference_in_changes_between_members_as_percent_of_their_mean_size": 21.0}, "HSE06 against r²SCAN+rVV10": {"on_each_member's_sign": {"agree": 3, "disagree": 0}, "on_each_pair's_order": {"agree": 3, "disagree": 0}, "mean_difference": 2.7, "mean_absolute_difference_as_percent_of_the_mean_size": 8.3, "mean_absolute_difference_in_changes_between_members_as_percent_of_their_mean_size": 41.2}}}, {"quantity": "the polarisation that reverses by the tetragonal structure, in μC/cm²", "methods_and_checks": ["DFT, from structures that the learned potential PET-MAD proposed. Each semilocal functional has its own relaxations, and any other method is a single point on those of r²SCAN+rVV10. The nearest checks against measurements follow, for r²SCAN+rVV10. The polarisation by the tetragonal route, against spontaneous ones inferred from Y-doped HfO2 films: 12% off on 3 values (mark 20%). This met our marks. That polarisation, against √3 times the remanent one of (111) HfO2 films with Ce, Y or Zr: 2.1 times as large on 5 values (mark 20%); the changes are 46% off; 2 of 2 go the right way. This missed our marks. A remanent value counts only the part of a film that is polar and switches."], "members": [{"member": "Hf0.5Zr0.5O2", "r²SCAN+rVV10": 49.4, "r²SCAN": 47.9, "PBEsol": 50.1, "LDA": 51.9}, {"member": "HfO2", "r²SCAN+rVV10": 50.0, "r²SCAN": 48.4, "PBEsol": 50.5, "LDA": 52.6}, {"member": "ZrO2", "r²SCAN+rVV10": 49.0, "r²SCAN": 47.3, "PBEsol": 49.9, "LDA": 51.3}], "agreement": {"margin": 0.3, "all methods": {"on_each_member's_sign": {"agree": 3, "disagree": 0}, "on_each_pair's_order": {"agree": 2, "disagree": 0, "too_close_to_tell": 1}}, "r²SCAN against r²SCAN+rVV10": {"on_each_member's_sign": {"agree": 3, "disagree": 0}, "on_each_pair's_order": {"agree": 3, "disagree": 0}, "mean_difference": -1.6, "mean_absolute_difference_as_percent_of_the_mean_size": 3.2, "mean_absolute_difference_in_changes_between_members_as_percent_of_their_mean_size": 20.0}, "PBEsol against r²SCAN+rVV10": {"on_each_member's_sign": {"agree": 3, "disagree": 0}, "on_each_pair's_order": {"agree": 2, "disagree": 0, "too_close_to_tell": 1}, "mean_difference": 0.7, "mean_absolute_difference_as_percent_of_the_mean_size": 1.4, "mean_absolute_difference_in_changes_between_members_as_percent_of_their_mean_size": 40.0}, "LDA against r²SCAN+rVV10": {"on_each_member's_sign": {"agree": 3, "disagree": 0}, "on_each_pair's_order": {"agree": 3, "disagree": 0}, "mean_difference": 2.47, "mean_absolute_difference_as_percent_of_the_mean_size": 5.0, "mean_absolute_difference_in_changes_between_members_as_percent_of_their_mean_size": 30.0}}}, {"quantity": "the polarisation that reverses across the cation planes, in μC/cm²", "methods_and_checks": ["DFT, from structures that the learned potential PET-MAD proposed. Each semilocal functional has its own relaxations, and any other method is a single point on those of r²SCAN+rVV10. The nearest checks against measurements follow, for r²SCAN+rVV10. The polarisation by the tetragonal route, against spontaneous ones inferred from Y-doped HfO2 films: 12% off on 3 values (mark 20%). This met our marks. That polarisation, against √3 times the remanent one of (111) HfO2 films with Ce, Y or Zr: 2.1 times as large on 5 values (mark 20%); the changes are 46% off; 2 of 2 go the right way. This missed our marks. A remanent value counts only the part of a film that is polar and switches."], "members": [{"member": "Hf0.5Zr0.5O2", "r²SCAN+rVV10": 67.3, "r²SCAN": 68.2, "PBEsol": 66.9, "LDA": 67.1}, {"member": "HfO2", "r²SCAN+rVV10": 67.6, "r²SCAN": 68.6, "PBEsol": 67.2, "LDA": 67.2}, {"member": "ZrO2", "r²SCAN+rVV10": 66.6, "r²SCAN": 67.6, "PBEsol": 66.3, "LDA": 66.6}], "agreement": {"margin": 0.3, "all methods": {"on_each_member's_sign": {"agree": 3, "disagree": 0}, "on_each_pair's_order": {"agree": 2, "disagree": 0, "too_close_to_tell": 1}}, "r²SCAN against r²SCAN+rVV10": {"on_each_member's_sign": {"agree": 3, "disagree": 0}, "on_each_pair's_order": {"agree": 2, "disagree": 0, "too_close_to_tell": 1}, "mean_difference": 0.967, "mean_absolute_difference_as_percent_of_the_mean_size": 1.4, "mean_absolute_difference_in_changes_between_members_as_percent_of_their_mean_size": 10.0}, "PBEsol against r²SCAN+rVV10": {"on_each_member's_sign": {"agree": 3, "disagree": 0}, "on_each_pair's_order": {"agree": 2, "disagree": 0, "too_close_to_tell": 1}, "mean_difference": -0.367, "mean_absolute_difference_as_percent_of_the_mean_size": 0.5, "mean_absolute_difference_in_changes_between_members_as_percent_of_their_mean_size": 10.0}, "LDA against r²SCAN+rVV10": {"on_each_member's_sign": {"agree": 3, "disagree": 0}, "on_each_pair's_order": {"agree": 2, "disagree": 0, "too_close_to_tell": 1}, "mean_difference": -0.2, "mean_absolute_difference_as_percent_of_the_mean_size": 0.3, "mean_absolute_difference_in_changes_between_members_as_percent_of_their_mean_size": 40.0}}}]}